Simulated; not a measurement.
{"series": "A free film of tetragonal (P4₂/nmc) Hf0.5Zr0.5O2 with (110) faces, with its lattice free, bare", "what_changes": "the thickness", "about": "These values are gathered from the members' own records, and the series may have further members that aren't given here. A pair of members is compared in the methods that have both. The methods disagree on it if two put it in opposite orders, each by more than any stated margin, and it's otherwise too close to tell if one is within that margin. Signs are counted likewise. A percentage is null where the mean size is within the margin. Agreement between methods doesn't show that they're right.", "quantities": [{"quantity": "the mean surface energy of its two faces, in J/m²", "methods_and_checks": ["Single points, in VASP unless another code is named, on r²SCAN+rVV10 structures that the learned potential PET-MAD searched, at 0 K with static nuclei. One-shot HSE06 is HSE06's energy and levels on r²SCAN+rVV10's orbitals, without self-consistency. r²SCAN+rVV10's bare surface energies, as means over Wulff shapes, against 17 measured on oxides, nearly all by calorimetry on powders: 28% off on average (our mark is 25%), and 7 are too large in size; the changes between them are 79% off (mark 50%), and 37 of 49 go the right way. This missed our marks. The measurements disagree too: monoclinic ZrO2 has 3.45 J/m² by its heat of solution (Radha et al., 2009), and 1.93 by that of adsorbing water (Drazin and Castro, 2015). r²SCAN+rVV10's shifts of the outer atoms, against 18 from diffraction on TiO2, Al2O3, MgO and ZnO: 64% off on average (our mark is 40%), and 12 are too large in size; 16 of 18 have the right sign. This missed our marks. A search with twice the effort, from another seed, found a lower form, by over 0.02 J/m², in 0 of 40 bare films that keep their phase. The largest gain was 0.00 J/m², or 0% of their mean surface energy. The records give the forms so found, but a film with no such start may have missed as much."], "members": [{"member": "2 layers", "note": "It has left its phase, as it was cut."}, {"member": "4 layers", "note": "It keeps its phase only while its symmetry is held. It isn't the lowest form, as even at the crystal's own lattice a film that we count as having left this phase lies 0.69 J/m² lower in r²SCAN+rVV10.", "r²SCAN+rVV10": 2.32, "r²SCAN": 2.075, "PBEsol": 1.972, "LDA": 2.222, "one-shot HSE06": 1.943, "HSE06": 1.939, "PBEsol in Quantum ESPRESSO": 1.965}, {"member": "6 layers", "note": "It isn't the lowest form, as even at the crystal's own lattice a film that we count as having left this phase lies 0.55 J/m² lower in r²SCAN+rVV10.", "r²SCAN+rVV10": 2.103, "r²SCAN": 1.858, "PBEsol": 1.76, "LDA": 2.0, "one-shot HSE06": 1.719, "HSE06": 1.716}, {"member": "8 layers", "note": "It isn't the lowest form, as even at the crystal's own lattice a film that we count as having left this phase lies 0.49 J/m² lower in r²SCAN+rVV10.", "r²SCAN+rVV10": 1.993, "r²SCAN": 1.744, "PBEsol": 1.657, "LDA": 1.901, "one-shot HSE06": 1.6, "HSE06": 1.597}], "agreement": {"margin": 0.02, "all methods": {"on_each_member's_sign": {"agree": 3, "disagree": 0}, "on_each_pair's_order": {"agree": 3, "disagree": 0}}, "r²SCAN against r²SCAN+rVV10": {"on_each_member's_sign": {"agree": 3, "disagree": 0}, "on_each_pair's_order": {"agree": 3, "disagree": 0}, "mean_difference": -0.246, "mean_absolute_difference_as_percent_of_the_mean_size": 11.5, "mean_absolute_difference_in_changes_between_members_as_percent_of_their_mean_size": 1.2}, "PBEsol against r²SCAN+rVV10": {"on_each_member's_sign": {"agree": 3, "disagree": 0}, "on_each_pair's_order": {"agree": 3, "disagree": 0}, "mean_difference": -0.342, "mean_absolute_difference_as_percent_of_the_mean_size": 16.0, "mean_absolute_difference_in_changes_between_members_as_percent_of_their_mean_size": 3.7}, "LDA against r²SCAN+rVV10": {"on_each_member's_sign": {"agree": 3, "disagree": 0}, "on_each_pair's_order": {"agree": 3, "disagree": 0}, "mean_difference": -0.0977, "mean_absolute_difference_as_percent_of_the_mean_size": 4.6, "mean_absolute_difference_in_changes_between_members_as_percent_of_their_mean_size": 3.4}, "one-shot HSE06 against r²SCAN+rVV10": {"on_each_member's_sign": {"agree": 3, "disagree": 0}, "on_each_pair's_order": {"agree": 3, "disagree": 0}, "mean_difference": -0.385, "mean_absolute_difference_as_percent_of_the_mean_size": 18.0, "mean_absolute_difference_in_changes_between_members_as_percent_of_their_mean_size": 4.9}, "HSE06 against r²SCAN+rVV10": {"on_each_member's_sign": {"agree": 3, "disagree": 0}, "on_each_pair's_order": {"agree": 3, "disagree": 0}, "mean_difference": -0.388, "mean_absolute_difference_as_percent_of_the_mean_size": 18.1, "mean_absolute_difference_in_changes_between_members_as_percent_of_their_mean_size": 4.6}}}, {"quantity": "the film's energy over the compound's usual crystal, in meV per cation", "methods_and_checks": ["Single points, in VASP unless another code is named, on r²SCAN+rVV10 structures that the learned potential PET-MAD searched, at 0 K with static nuclei. One-shot HSE06 is HSE06's energy and levels on r²SCAN+rVV10's orbitals, without self-consistency. r²SCAN+rVV10's bare surface energies, as means over Wulff shapes, against 17 measured on oxides, nearly all by calorimetry on powders: 28% off on average (our mark is 25%), and 7 are too large in size; the changes between them are 79% off (mark 50%), and 37 of 49 go the right way. This missed our marks. The measurements disagree too: monoclinic ZrO2 has 3.45 J/m² by its heat of solution (Radha et al., 2009), and 1.93 by that of adsorbing water (Drazin and Castro, 2015). r²SCAN+rVV10's shifts of the outer atoms, against 18 from diffraction on TiO2, Al2O3, MgO and ZnO: 64% off on average (our mark is 40%), and 12 are too large in size; 16 of 18 have the right sign. This missed our marks. A search with twice the effort, from another seed, found a lower form, by over 0.02 J/m², in 0 of 40 bare films that keep their phase. The largest gain was 0.00 J/m², or 0% of their mean surface energy. The records give the forms so found, but a film with no such start may have missed as much."], "members": [{"member": "2 layers", "note": "It has left its phase, as it was cut.", "r²SCAN+rVV10": 888.0, "r²SCAN": 713.0, "PBEsol": 668.1, "LDA": 857.4, "one-shot HSE06": 592.6, "HSE06": 593.6}, {"member": "4 layers", "note": "It keeps its phase only while its symmetry is held. It isn't the lowest form, as even at the crystal's own lattice a film that we count as having left this phase lies 0.69 J/m² lower in r²SCAN+rVV10.", "r²SCAN+rVV10": 1044.1, "r²SCAN": 963.1, "PBEsol": 913.7, "LDA": 993.9, "one-shot HSE06": 921.2, "HSE06": 918.5}, {"member": "6 layers", "note": "It isn't the lowest form, as even at the crystal's own lattice a film that we count as having left this phase lies 0.55 J/m² lower in r²SCAN+rVV10.", "r²SCAN+rVV10": 668.6, "r²SCAN": 621.0, "PBEsol": 586.8, "LDA": 630.2, "one-shot HSE06": 594.8, "HSE06": 593.0}, {"member": "8 layers", "note": "It isn't the lowest form, as even at the crystal's own lattice a film that we count as having left this phase lies 0.49 J/m² lower in r²SCAN+rVV10.", "r²SCAN+rVV10": 502.7, "r²SCAN": 471.0, "PBEsol": 445.6, "LDA": 473.7, "one-shot HSE06": 453.3, "HSE06": 451.6}], "agreement": {"margin": 8.0, "all methods": {"on_each_member's_sign": {"agree": 4, "disagree": 0}, "on_each_pair's_order": {"agree": 5, "disagree": 0, "too_close_to_tell": 1}}, "r²SCAN against r²SCAN+rVV10": {"on_each_member's_sign": {"agree": 4, "disagree": 0}, "on_each_pair's_order": {"agree": 6, "disagree": 0}, "mean_difference": -83.8, "mean_absolute_difference_as_percent_of_the_mean_size": 10.8, "mean_absolute_difference_in_changes_between_members_as_percent_of_their_mean_size": 25.1}, "PBEsol against r²SCAN+rVV10": {"on_each_member's_sign": {"agree": 4, "disagree": 0}, "on_each_pair's_order": {"agree": 6, "disagree": 0}, "mean_difference": -122.0, "mean_absolute_difference_as_percent_of_the_mean_size": 15.8, "mean_absolute_difference_in_changes_between_members_as_percent_of_their_mean_size": 29.1}, "LDA against r²SCAN+rVV10": {"on_each_member's_sign": {"agree": 4, "disagree": 0}, "on_each_pair's_order": {"agree": 6, "disagree": 0}, "mean_difference": -37.0, "mean_absolute_difference_as_percent_of_the_mean_size": 4.8, "mean_absolute_difference_in_changes_between_members_as_percent_of_their_mean_size": 3.9}, "one-shot HSE06 against r²SCAN+rVV10": {"on_each_member's_sign": {"agree": 4, "disagree": 0}, "on_each_pair's_order": {"agree": 5, "disagree": 0, "too_close_to_tell": 1}, "mean_difference": -135.0, "mean_absolute_difference_as_percent_of_the_mean_size": 17.4, "mean_absolute_difference_in_changes_between_members_as_percent_of_their_mean_size": 42.7}, "HSE06 against r²SCAN+rVV10": {"on_each_member's_sign": {"agree": 4, "disagree": 0}, "on_each_pair's_order": {"agree": 5, "disagree": 0, "too_close_to_tell": 1}, "mean_difference": -137.0, "mean_absolute_difference_as_percent_of_the_mean_size": 17.6, "mean_absolute_difference_in_changes_between_members_as_percent_of_their_mean_size": 42.3}}}, {"quantity": "the film's gap, in eV", "methods_and_checks": ["Single points, in VASP unless another code is named, on r²SCAN+rVV10 structures that the learned potential PET-MAD searched, at 0 K with static nuclei. One-shot HSE06 is HSE06's energy and levels on r²SCAN+rVV10's orbitals, without self-consistency. The crystals' ionisation energies in HSE06, one-shot or self-consistent, against 9 from photoemission on oxides and GaN: 7% off on average (our mark is 10%), and 3 are too large in size; the changes between them are 71% off (mark 50%), and 24 of 27 go the right way. This missed our marks. A search with twice the effort, from another seed, found a lower form, by over 0.02 J/m², in 0 of 40 bare films that keep their phase. The largest gain was 0.00 J/m², or 0% of their mean surface energy. The records give the forms so found, but a film with no such start may have missed as much. One-shot gaps are wider than self-consistent ones by 10% in TiO2, 32% in CeO2, and within 5% of them in our other compounds that had both."], "members": [{"member": "2 layers", "note": "It has left its phase, as it was cut.", "r²SCAN+rVV10": 5.31, "one-shot HSE06": 6.58, "HSE06": 6.47}, {"member": "4 layers", "note": "It keeps its phase only while its symmetry is held. It isn't the lowest form, as even at the crystal's own lattice a film that we count as having left this phase lies 0.69 J/m² lower in r²SCAN+rVV10.", "r²SCAN+rVV10": 3.5, "one-shot HSE06": 4.69, "HSE06": 4.58}, {"member": "6 layers", "note": "It isn't the lowest form, as even at the crystal's own lattice a film that we count as having left this phase lies 0.55 J/m² lower in r²SCAN+rVV10.", "r²SCAN+rVV10": 3.95, "one-shot HSE06": 5.19, "HSE06": 5.07}, {"member": "8 layers", "note": "It isn't the lowest form, as even at the crystal's own lattice a film that we count as having left this phase lies 0.49 J/m² lower in r²SCAN+rVV10.", "r²SCAN+rVV10": 4.01, "one-shot HSE06": 5.26, "HSE06": 5.13}], "agreement": {"margin": 0.05, "all methods": {"on_each_member's_sign": {"agree": 4, "disagree": 0}, "on_each_pair's_order": {"agree": 6, "disagree": 0}}, "one-shot HSE06 against r²SCAN+rVV10": {"on_each_member's_sign": {"agree": 4, "disagree": 0}, "on_each_pair's_order": {"agree": 6, "disagree": 0}, "mean_difference": 1.24, "mean_absolute_difference_as_percent_of_the_mean_size": 29.5, "mean_absolute_difference_in_changes_between_members_as_percent_of_their_mean_size": 4.6}, "HSE06 against r²SCAN+rVV10": {"on_each_member's_sign": {"agree": 4, "disagree": 0}, "on_each_pair's_order": {"agree": 6, "disagree": 0}, "mean_difference": 1.12, "mean_absolute_difference_as_percent_of_the_mean_size": 26.7, "mean_absolute_difference_in_changes_between_members_as_percent_of_their_mean_size": 4.4}}}, {"quantity": "the crystal's ionisation energy through the film's faces, as their mean, in eV", "methods_and_checks": ["Single points, in VASP unless another code is named, on r²SCAN+rVV10 structures that the learned potential PET-MAD searched, at 0 K with static nuclei. One-shot HSE06 is HSE06's energy and levels on r²SCAN+rVV10's orbitals, without self-consistency. The crystals' ionisation energies in HSE06, one-shot or self-consistent, against 9 from photoemission on oxides and GaN: 7% off on average (our mark is 10%), and 3 are too large in size; the changes between them are 71% off (mark 50%), and 24 of 27 go the right way. This missed our marks. A search with twice the effort, from another seed, found a lower form, by over 0.02 J/m², in 0 of 40 bare films that keep their phase. The largest gain was 0.00 J/m², or 0% of their mean surface energy. The records give the forms so found, but a film with no such start may have missed as much. One-shot gaps are wider than self-consistent ones by 10% in TiO2, 32% in CeO2, and within 5% of them in our other compounds that had both."], "members": [{"member": "2 layers", "note": "It has left its phase, as it was cut."}, {"member": "4 layers", "note": "It keeps its phase only while its symmetry is held. It isn't the lowest form, as even at the crystal's own lattice a film that we count as having left this phase lies 0.69 J/m² lower in r²SCAN+rVV10.", "r²SCAN+rVV10": 8.38, "one-shot HSE06": 9.08, "HSE06": 9.11}, {"member": "6 layers", "note": "It isn't the lowest form, as even at the crystal's own lattice a film that we count as having left this phase lies 0.55 J/m² lower in r²SCAN+rVV10.", "r²SCAN+rVV10": 8.27, "one-shot HSE06": 8.98, "HSE06": 9.0}, {"member": "8 layers", "note": "It isn't the lowest form, as even at the crystal's own lattice a film that we count as having left this phase lies 0.49 J/m² lower in r²SCAN+rVV10.", "r²SCAN+rVV10": 8.29, "one-shot HSE06": 8.99, "HSE06": 9.01}], "agreement": {"margin": 0.05, "all methods": {"on_each_member's_sign": {"agree": 3, "disagree": 0}, "on_each_pair's_order": {"agree": 2, "disagree": 0, "too_close_to_tell": 1}}, "one-shot HSE06 against r²SCAN+rVV10": {"on_each_member's_sign": {"agree": 3, "disagree": 0}, "on_each_pair's_order": {"agree": 2, "disagree": 0, "too_close_to_tell": 1}, "mean_difference": 0.703, "mean_absolute_difference_as_percent_of_the_mean_size": 8.5, "mean_absolute_difference_in_changes_between_members_as_percent_of_their_mean_size": 9.1}, "HSE06 against r²SCAN+rVV10": {"on_each_member's_sign": {"agree": 3, "disagree": 0}, "on_each_pair's_order": {"agree": 2, "disagree": 0, "too_close_to_tell": 1}, "mean_difference": 0.727, "mean_absolute_difference_as_percent_of_the_mean_size": 8.7, "mean_absolute_difference_in_changes_between_members_as_percent_of_their_mean_size": 9.1}}}, {"quantity": "the mean strain of the free lattice, in per cent", "methods_and_checks": ["Single points, in VASP unless another code is named, on r²SCAN+rVV10 structures that the learned potential PET-MAD searched, at 0 K with static nuclei. One-shot HSE06 is HSE06's energy and levels on r²SCAN+rVV10's orbitals, without self-consistency. It hasn't been checked against measurements. A search with twice the effort, from another seed, found a lower form, by over 0.02 J/m², in 0 of 40 bare films that keep their phase. The largest gain was 0.00 J/m², or 0% of their mean surface energy. The records give the forms so found, but a film with no such start may have missed as much."], "members": [{"member": "2 layers", "note": "It has left its phase, as it was cut.", "r²SCAN+rVV10": -0.67}, {"member": "4 layers", "note": "It keeps its phase only while its symmetry is held. It isn't the lowest form, as even at the crystal's own lattice a film that we count as having left this phase lies 0.69 J/m² lower in r²SCAN+rVV10.", "r²SCAN+rVV10": -1.97}, {"member": "6 layers", "note": "It isn't the lowest form, as even at the crystal's own lattice a film that we count as having left this phase lies 0.55 J/m² lower in r²SCAN+rVV10.", "r²SCAN+rVV10": -1.53}, {"member": "8 layers", "note": "It isn't the lowest form, as even at the crystal's own lattice a film that we count as having left this phase lies 0.49 J/m² lower in r²SCAN+rVV10.", "r²SCAN+rVV10": -1.3}]}]}